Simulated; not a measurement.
{"formula": "Tl3PbMn2Cl9", "space_group": "P-3m1", "property": "effective masses", "method": {"name": "r²SCAN+U+rVV10 without spin–orbit coupling or phonons, as the bare bands' conductivity masses, averaged over each edge's carriers at 300 K", "program": "The DFT code and BoltzTraP2 26.3.1", "known_error": "We have no test on magnets, whose masses depend strongly on the functional and the U."}, "notes": ["A carrier's mass is the harmonic mean over directions.", "The distance to the next band is the least at one k-point, among the states within 0.1 eV of the edge.", "Spin–orbit coupling on its heavy atoms can change the masses markedly.", "The moments are held in their order, which a real crystal may have lost at 300 K. Another order, even of nearly the same energy, can halve or double a heavy mass.", "These masses can depend strongly on the U, and with the same U two codes differed by a quarter in one of our tests. Real carriers in such a crystal may hop as small polarons, which are left out.", "The remaining notes are on the crystal's structure and ground state.", "In our tests on five chlorides and bromides, the gap in r²SCAN with a U was up to 1.5 eV too narrow.", "With spin–orbit coupling a gap in r²SCAN+U+rVV10 is usually too narrow, so it needn't be nearer the real one than the gap without.", "r²SCAN+U+rVV10 can choose the wrong magnetic order, or give one to a crystal that really has none."], "caution": "The crystal's structure or ground state is in some doubt; see the notes after the results.", "values": {"electron_mass_mₑ": 0.87, "electron_masses_by_direction_mₑ": {"in the ab plane": 0.87, "along c": 0.86}, "electron_density_of_states_mass_mₑ": 1.6, "effective_density_of_conduction_states_at_300_K_per_cm3": 5.3e+19, "conduction_bottom_at": "L", "distance_to_the_next_conduction_band_of_its_spin_eV": 0.0, "hole_mass_mₑ": 2.7, "hole_masses_by_direction_mₑ": {"in the ab plane": 2.2, "along c": 4.7}, "hole_density_of_states_mass_mₑ": 4.5, "effective_density_of_valence_states_at_300_K_per_cm3": 2.4e+20, "valence_top_at": "K", "distance_to_the_next_valence_band_of_its_spin_eV": 0.3}, "structure": {"cell": {"a": 7.183, "c": 9.444}, "sites": [["Tl", "1a", 0, 0, 0], ["Tl", "2d", "1/3", "2/3", 0.27], ["Pb", "1b", 0, 0, 0.5], ["Mn", "2d", "1/3", "2/3", 0.8411], ["Cl", "3e", 0.5, 0, 0], ["Cl", "6i", 0.1688, 0.8312, 0.6984]], "relaxed_in": "r²SCAN+U+rVV10 (U = 1.7 eV on Mn)", "starting_structure": "a calculated one from the Alexandria database"}, "ground_state": {"method": "r²SCAN+U+rVV10", "program": "dft", "energy_above_hull_meV_per_atom": 57, "magnetic_order": "antiferromagnetic"}, "notes_on_the_results": {"notes": ["The remaining notes are on the crystal's structure and ground state.", "In rougher runs, whose k-points may differ, another magnetic order lies only 2.5 meV per Mn above the one that is given, and has a gap in r²SCAN+U+rVV10 that is about 0.5 eV narrower."]}, "run_times": {"this_property": ["r²SCAN+U+rVV10 single point with band energies, 6 runs (15 atoms, 108 k-points, spin-polarised): from 8 s (bands at 14 k-points) to 2.6 min (bands at 320 k-points) on 16 vCPUs, summing to 7.8 min.", "BoltzTraP2, band interpolation and Boltzmann transport (15 atoms, 10 bands, 404 irreducible k-points): 14 s on 4 vCPUs (AMD EPYC).", "Together these used 2.1 vCPU-hours."]}}